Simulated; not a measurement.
{"subject": "a clean grain boundary", "material": "Re (hcp)", "boundary": "(11-23)[1-100] symmetric tilt boundary", "method": "Plane-wave PAW DFT in our DFT code, at 0 K, without vibrations or spin–orbit coupling. The cell is a periodic bicrystal of 48 atoms, with two equivalent boundaries about 12 Å apart. r²SCAN relaxed its atoms (to 0.01 eV/Å, from a shaken start in place of the program's test for saddles) and its third vector, with the other two held at r²SCAN's bulk lattice. The boundary's energy is the bicrystal's excess over the perfect crystal, on the same k-points in the plane. The work of separation is the energy to part one boundary into two faces in the same repeat, so it has no plastic work and no larger reconstruction. The faces are as the cut leaves them, and may keep part of the boundary. r²SCAN relaxed the faces on a coarser mesh, and their energy is on the bicrystal's. The values in PBEsol and RPBE are single points on r²SCAN's structures, scaled evenly to each method's own bulk volume. The bicrystal's mesh has 120 k-points, a Gaussian smearing of 0.15 eV is extrapolated to none, and the smooth cutoff's middle is 450 eV in r²SCAN, 450 eV in PBEsol and 450 eV in RPBE. The search for lower electronic states was on for these energies.", "search": "Potentials only proposed the structures. 1,103 trials, many with annealing, varied the grains' slide and the boundary's number of atoms, in repeats of up to 2 coincidence cells. Most ran on the learned potential NEP89, and the learned potential PET-MAD ranked the best. The first two searches, which were independent, ended on the same energy. r²SCAN relaxed 3 candidates, and this is the lowest that ended soundly, or the simplest within 0.003 J/m² plus 0.7% of it. The cut is the weakest that the potential found among 39 flat and wavy ones, with the two weakest compared in r²SCAN.", "lab_check": "This sort missed its lab check, of clean boundaries in metals. The median of three of our higher-energy boundaries stood for a polycrystal. The energies were measured hot, and ours are at 0 K. Works of separation are unchecked.", "our_tests": "These are of samples from all our crystals. Of 62 boundaries searched again, about three times as long and from other seeds, 4 fell by 3 to 5% in energy and no other by over 1%. In 30, grains 1.7 times as thick changed the energy by 1.3% on average (at most 6.5%), and the excess volume by 0.03 Å (10% of its mean). Relaxing 13 again, with no symmetry and the program's own tolerances and test for saddles, left 12 within 0.5%, while one grain of the other transformed. On six, VASP's r²SCAN was within 3% of our DFT code's in the work of separation, and in the energy within 4%, or 0.003 J/m² for a twin of 0.02.", "geometry": {"relation": "The upper grain is the lower one turned by 180° about the boundary's normal.", "disorientation_deg": 86, "lower_grain's_directions": {"x": "[1-100]", "y": "[11-2-2]"}, "r²SCAN_lattice_constants_A": [2.758, 2.758, 4.462], "in_series": ["symmetric tilt about [1-100], at 94° (the tilt angle, which is 0° on (0001))", "twins by 180° about the boundary's normal"]}, "boundary_energy_J_m2": {"r²SCAN": 1.494, "PBEsol": 1.603, "RPBE": 1.427}, "work_of_separation_J_m2": {"r²SCAN": 5.97, "PBEsol": 6.3, "RPBE": 5.2}, "agreement": "The methods agree on the sign of the boundary's energy, and span 12% of r²SCAN's value. The methods agree on the sign of the work of separation, and span 18% of r²SCAN's value.", "r²SCAN_plain_faces": {"about": "r²SCAN relaxed the perfect crystal's slab, 14 Å thick or more and in its smallest repeat, at the flat cut on this plane that the potential found weakest. Where the grains' planes differ, it's the mean of their two slabs. The work to those faces is the work of that cleaving less the boundary's energy.", "work_of_cleaving_the_perfect_crystal_J_m2": 7.47, "work_of_separation_to_those_faces_J_m2": 5.98}, "r²SCAN_form": {"about": "A bond joins atoms within 3.32 Å. An atom is disturbed if its nearest shells, of twelve or more atoms, lie, as a root mean square, over a tenth of the shortest bond from their places in either grain. A hole's radius is the distance from its middle to the nearest nucleus. Counts are for one boundary.", "excess_volume_A3_per_A2": 0.23, "repeat_in_coincidence_cells": 1, "repeat's_area_A2": 29.1, "the_boundary's_plane_is": "a glide plane", "disturbed_atoms_per_nm2": 27.5, "net_bonds_missing_per_nm2": 10.3, "bonds_cut_in_separation_per_nm2": 48.2, "shortest_distances_A": {"bicrystal": {"Re–Re": 2.51}, "bulk": {"Re–Re": 2.74}}, "roomiest_hole's_radius_A": {"bicrystal": 2.07, "bulk": 1.94}}, "r²SCAN_sites": {"about": "The 5 most disturbed of the boundary's unlike sites, and then the bulk's.", "columns": ["element", "height_over_the_boundary_A", "in_each_repeat", "bonds", "shortest_bond_A", "mean_bond_A", "voronoi_volume_A3", "bader_charge_e"], "rows": [["Re", 0.27, 2, 13, 2.64, 2.9, 16.5, 0.04], ["Re", 1.0, 2, 10, 2.51, 2.71, 15.5, -0.02], ["Re", 1.44, 2, 11, 2.51, 2.74, 15.1, -0.02], ["Re", 1.93, 2, 11, 2.66, 2.73, 15.1, -0.03], ["Re", 2.33, 2, 12, 2.6, 2.77, 15.0, -0.04], ["Re", "bulk", null, 12, 2.74, 2.75, 14.7, 0.0]]}, "r²SCAN_other_forms": [{"repeat_in_coincidence_cells": 2, "boundary_energy_J_m2": 1.542, "excess_volume_A3_per_A2": 0.28}, {"repeat_in_coincidence_cells": 1, "boundary_energy_J_m2": 1.707, "excess_volume_A3_per_A2": 0.12}], "r²SCAN_structure": {"about": "The relaxed bicrystal, in Cartesian Å. One boundary lies at z = 12.37, and the other at about 0.", "cell": [[4.777, 0.0, 0.0], [-2.389, 6.085, 0.0], [0.0, 0.0, 24.737]], "atoms": ["Re -1.15 3.64 0.27", "Re -0.08 1.10 1.00", "Re 1.34 4.69 1.44", "Re 2.21 2.10 1.93", "Re -0.97 5.54 2.33", "Re -0.20 3.01 2.89", "Re 3.76 0.46 3.45", "Re 2.20 3.97 3.90", "Re 1.39 1.39 4.42", "Re -0.21 4.91 4.91", "Re 3.79 2.34 5.43", "Re 2.18 5.85 5.93", "Re 1.40 3.28 6.43", "Re 2.18 0.70 6.94", "Re -0.98 4.22 7.46", "Re -0.20 1.65 7.95", "Re 1.38 5.15 8.47", "Re 2.21 2.59 8.92", "Re 1.39 0.03 9.48", "Re -0.22 3.59 10.04", "Re 3.77 0.95 10.44", "Re 2.25 4.44 10.93", "Re 1.28 1.94 11.37", "Re -0.04 5.49 12.10", "Re 3.54 2.45 12.64", "Re 2.47 4.98 13.37", "Re 1.05 1.40 13.81", "Re 0.18 3.99 14.30", "Re 3.36 0.54 14.70", "Re 2.58 3.07 15.26", "Re -1.37 5.63 15.82", "Re 0.19 2.11 16.27", "Re 0.99 4.69 16.79", "Re 2.60 1.17 17.28", "Re -1.40 3.75 17.80", "Re 0.21 0.24 18.30", "Re 0.99 2.80 18.80", "Re 0.21 5.38 19.31", "Re 3.37 1.87 19.83", "Re 2.59 4.44 20.32", "Re 1.01 0.93 20.83", "Re 0.18 3.50 21.29", "Re 1.00 6.06 21.85", "Re 2.61 2.50 22.41", "Re -1.38 5.14 22.81", "Re 0.14 1.64 23.30", "Re 1.11 4.15 23.74", "Re 2.43 0.60 24.47"]}, "run_times": ["search for the boundary's low forms, on the learned potential NEP89 (in LAMMPS) and the learned potential PET-MAD, 2 runs: 320 to 333 s each on 16 vCPUs (AMD EPYC).", "r²SCAN relaxation of the bulk, in our DFT code (2 atoms): 26 s on 16 vCPUs (AMD EPYC).", "r²SCAN relaxation of one form of the boundary, with single points of it and of the perfect crystal, in our DFT code, 3 runs (48 to 96 atoms): 177 to 983 s each on 16 vCPUs (AMD EPYC, AMD EPYC 9755, Intel Xeon).", "r²SCAN single points of the bicrystal and the perfect crystal, in our DFT code, 3 runs (48 to 96 atoms): 1,356 to 4,591 s each on 16 vCPUs (Intel Xeon).", "search for the weakest cut, on the learned potential PET-MAD (48 atoms): 45 s on 16 vCPUs (AMD EPYC).", "r²SCAN relaxation and single point of the cleaved cell, in our DFT code, 3 runs (28 to 48 atoms): 311 to 2,050 s each on 16 vCPUs (AMD EPYC, Intel Xeon).", "PBEsol relaxation of the bulk, in our DFT code (2 atoms): 17 s on 16 vCPUs (AMD EPYC).", "PBEsol single points of the bicrystal and the perfect crystal, in our DFT code (48 atoms): 331 s on 16 vCPUs (AMD EPYC).", "PBEsol single point of the cleaved cell, in our DFT code (48 atoms): 374 s on 16 vCPUs (AMD EPYC).", "RPBE relaxation of the bulk, in our DFT code (2 atoms): 18 s on 16 vCPUs (AMD EPYC).", "RPBE single points of the bicrystal and the perfect crystal, in our DFT code (48 atoms): 434 s on 16 vCPUs (Intel Xeon).", "RPBE single point of the cleaved cell, in our DFT code (48 atoms): 488 s on 16 vCPUs (AMD EPYC).", "search for the perfect crystal's weakest flat cut, on the learned potential PET-MAD (28 atoms): 20 s on 8 vCPUs (AMD EPYC)."]}